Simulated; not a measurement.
{"formula": "MnCr2S4", "space_group": "C2/m", "property": "magnetic ground state among collinear orders", "method": {"name": "r²SCAN", "program": "dft", "known_error": "On insulators without a U in our tests, it told rightly whether a magnet has a net moment or is an antiferromagnet in 124 of 135, missed measured ordered moments by 0.4 μB on average, and gave an order to 9 of 22 that really have none. Its competing phases and elements may have used one too. Put on one zero, their energies agreed within 0.13 meV per atom in nine of ten, but about one magnetic run in fifty ended in another state."}, "notes": ["The moments are spins alone, and a site's is that within a sphere whose radius is about 0.4 of its atom's shortest bond.", "A label such as S2 counts that element's sites, in the structure's order.", "A real form can lie above another if it is made at high pressure or temperature. DFT can also misrank two forms, as r²SCAN puts rutile above anatase, and hcp Co above bcc."], "caution": "Some of these results are doubtful; see the notes after them.", "values": {"magnetic_order": "antiferromagnetic", "kind_of_order_is_decided_in_this_method": true, "net_moment_μB_per_formula_unit": 0.0, "site_moments_μB": {"Mn": [4.23, -4.23], "Cr": [2.64, -2.64], "S2": [0.09, -0.09]}, "list_of_orders": [{"order": "spins opposed in all of the Cr–Mn pairs at 3.06 Å, half of the Cr–Cr pairs at 3.41 Å, half at 3.63 Å, half of the Cr–Mn pairs at 4.47 Å, none at 4.66 Å and all of the Cr–Cr pairs at 5.66 Å", "energy_meV_per_magnetic_atom": -41}, {"order": "spins opposed in all of the Cr–Mn pairs at 3.06 Å, half of the Cr–Cr pairs at 3.41 Å, half at 3.63 Å, half of the Cr–Mn pairs at 4.47 Å, none at 4.66 Å and none of the Cr–Cr pairs at 5.66 Å", "energy_meV_per_magnetic_atom": -38}, {"order": "Cr opposed to Mn (spins opposed in all of the Cr–Mn pairs at 3.06 Å, none of the Cr–Cr pairs at 3.41 Å, none at 3.63 Å, all of the Cr–Mn pairs at 4.47 Å, all at 4.66 Å and none of the Cr–Cr pairs at 5.66 Å)", "energy_meV_per_magnetic_atom": -37}, {"order": "the ground state's order (spins opposed in all of the Cr–Mn pairs at 3.06 Å, all of the Cr–Cr pairs at 3.41 Å, none at 3.63 Å, none of the Cr–Mn pairs at 4.47 Å, all at 4.66 Å and all of the Cr–Cr pairs at 5.66 Å)", "energy_meV_per_magnetic_atom": -36}, {"order": "parallel spins", "energy_meV_per_magnetic_atom": 0}]}, "measured": ["Measured on Mn(CrS2)2 (Fd-3m): net moment 0.176 μB/atom (roughly, in a non-collinear structure of the Yafet–Kittel type, at 1.8 K, by SQUID magnetometry, on a single crystal).", "Measured on MnCr2S4 (spinel, Fd-3m): saturation moment per atom 0.171 μB (canted Yafet-Kittel spin structure).", "Measured on MnCr2S4 (spinel, Fd-3m): saturation moment per atom 0.181 μB (4.2 K, at 10 kOe)."], "structure": {"cell": {"a": 13.149, "b": 3.504, "c": 5.971, "beta": 117.55}, "sites": [["Mn", "2a", 0, 0, 0], ["Cr", "4i", 0.2571, 0, 0.2411], ["S", "4i", 0.1299, 0, 0.7982], ["S", "4i", 0.3597, 0, 0.6995]], "relaxed_in": "r²SCAN", "starting_structure": "a calculated one from the Materials Project"}, "ground_state": {"method": "r²SCAN", "program": "dft", "energy_above_hull_meV_per_atom": 32}, "notes_on_the_results": {"notes": ["By their coarse meshes of k-points, the list's energies can be several meV off.", "The crystal lies 32 meV per atom above another structure of this formula, a measured one (COD 9012044) in space group Fd-3m.", "Spins are opposed in all of the Cr–Mn pairs at 3.00 Å and in all of the Cr–Cr pairs at 3.30 Å.", "This is the lowest state found from 13 collinear starts. The list's distances and energies, per Mn or Cr atom, are from rougher runs with fewer k-points, on the structure relaxed from parallel spins. With the two compared states relaxed and with the full k-points, this state lies 52 meV per Mn or Cr atom below parallel spins. The order that is lowest in the list ends 1.6 meV per Mn or Cr atom above this one. The list leaves out further states, from −28 up.", "Without a U, the gap in r²SCAN of a compound with moments on an open d shell can be several times too narrow."]}}